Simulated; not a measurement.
{"formula": "Ca(OH)2", "space_group": "P-3m1", "property": "infrared spectrum", "method": {"name": "r²SCAN+rVV10, from the harmonic vibrations at Γ and the Born charges, with the response to a field in r²SCAN", "program": "dft", "known_error": "In our tests of r²SCAN on 200 measured infrared and Raman lines of 41 crystals, half of the frequencies were within 1.6% and nine in ten within 7%, soft ones worst, but no intensity was compared with a measurement."}, "notes": ["By symmetry, the optical modes are 2A1g + 2Eg, seen in Raman spectra alone; and 2A2u + 2Eu, seen in infrared spectra alone.", "The lines are at their harmonic, transverse frequencies. Stability away from Γ wasn't calculated. Intensities are areas, averaged over directions and for a mole of the formula as it's written. A relative one has the largest as 100, and is null where symmetry forbids the line. Brackets give the direction of the field that is absorbed. Only the main shares of the kinetic energy are given.", "Harmonic stretches of bonds to H lie several per cent above the real ones.", "The remaining notes are on the crystal's structure and ground state.", "The gap in r²SCAN+rVV10 is typically 20 to 30% too narrow, by our tests."], "values": {"infrared_active_lines": 4, "strongest_line_cm-1": 283, "its_intensity_km_per_mol": 1394, "total_intensity_km_per_mol": 2021, "highest_polar_longitudinal_frequency_cm-1": 3803, "lines": [{"frequency_cm-1": 260, "symmetry": "Eg", "relative_intensity": null, "raman_active": true, "kinetic_energy": "O 99%", "motion": "shifts OH groups"}, {"frequency_cm-1": 283, "symmetry": "Eu (⊥ c)", "relative_intensity": 100, "raman_active": false, "kinetic_energy": "O 53%, Ca 32%, H 15%"}, {"frequency_cm-1": 340, "symmetry": "Eu (⊥ c)", "relative_intensity": 10, "raman_active": false, "kinetic_energy": "H 82%", "motion": "turns OH groups"}, {"frequency_cm-1": 351, "symmetry": "A2u (∥ c)", "relative_intensity": 16, "raman_active": false, "kinetic_energy": "O 51%, Ca 46%"}, {"frequency_cm-1": 380, "symmetry": "A1g", "relative_intensity": null, "raman_active": true, "kinetic_energy": "O 94%", "motion": "shifts OH groups"}, {"frequency_cm-1": 720, "symmetry": "Eg", "relative_intensity": null, "raman_active": true, "kinetic_energy": "H 99%", "motion": "turns OH groups"}, {"frequency_cm-1": 3769, "symmetry": "A1g", "relative_intensity": null, "raman_active": true, "kinetic_energy": "H 94%", "motion": "stretches O–H"}, {"frequency_cm-1": 3790, "symmetry": "A2u (∥ c)", "relative_intensity": 18, "raman_active": false, "kinetic_energy": "H 94%", "motion": "stretches O–H"}]}, "structure": {"cell": {"a": 3.568, "c": 4.761}, "sites": [["Ca", "1a", 0, 0, 0], ["O", "2d", "1/3", "2/3", 0.2403], ["H", "2d", "1/3", "2/3", 0.4426]], "relaxed_in": "r²SCAN+rVV10", "starting_structure": "a measured one from the Crystallography Open Database"}, "measured": ["The measured highest infrared-active phonon that isn't an LO mode is 3645 cm⁻¹, an O–H stretch, at room temperature, by infrared spectroscopy (quoted by Mockenhaupt, thesis, 1999).", "A measured frequency includes anharmonicity, which a harmonic one leaves out, and a mode that the measurement doesn't see can lie higher."], "ground_state": {"method": "r²SCAN+rVV10", "program": "dft", "energy_above_hull_meV_per_atom": 0, "magnetic_order": "none"}, "notes_on_the_results": {"notes": ["Only a few kinds of bond are examined in naming a mode's motion, so it may also stretch others. The measured lines, matched by symmetry and order, are as quoted by Mohaček-Grošev et al. (PMC8269705).", "The Born charges, as means over directions and each element's atoms, are 2.28 for Ca, −1.51 for O and 0.37 for H."]}, "run_times": {"this_property": ["r²SCAN+rVV10 finite-difference Γ-point phonons with their ground state (5 atoms, 240 k-points): 31 s on 4 vCPUs (Intel Xeon Platinum 8175M).", "r²SCAN DFPT permittivity and Born charges with their ground state (5 atoms, 240 k-points, further k-points of its own for the field's response): 6 s on 4 vCPUs (AMD EPYC).", "Together these used 2.5 vCPU-minutes."]}}